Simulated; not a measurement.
{"formula": "Ga7AlP8", "space_group": "F-43m", "property": "point defect", "of": {"defect": "Cr on Ga's site", "site": ["Ga", "4a", 0, 0, 0]}, "method": {"name": "HSE06 supercell at one k-point, with the atoms held where r²SCAN left them after a search in PBEsol, and corrected for its size", "program": "VASP 6.6.1, with our DFT code for the band gap and the permittivities, and pydefect 0.10.1 for the correction", "known_error": "Twelve levels of V to Ni in five semiconductors, none an oxide or halide, lay 0.2 eV too near the valence band on average and up to 0.75."}, "notes": ["Only the nearest neighbours are listed, so longer bonds may be left out.", "The remaining notes are on the crystal's structure and ground state.", "The gap in r²SCAN is typically 20 to 30% too narrow, by our tests."], "caution": "Some of these results are doubtful; see the notes after them.", "structure": {"cell": {"a": 10.912}, "sites": [["Ga", "4a", 0, 0, 0], ["Ga", "24g", 0.0001, 0.25, 0.25], ["Al", "4b", 0.5, 0.5, 0.5], ["P", "16e", 0.375, 0.375, 0.375], ["P", "16e", 0.875, 0.875, 0.875]], "relaxed_in": "r²SCAN", "starting_structure": "an ordered model of a disordered alloy, made by putting other elements into a structure from the Materials Project or the Crystallography Open Database and relaxing it with the learned potential PET-OMat"}, "values": {"host_band_gap_eV": 2.27, "stable_charges": [1, 0, -1, -2], "transition_levels": [{"charges": "+1/0", "above_valence_band_eV": 0.24, "below_conduction_band_eV": 2.03}, {"charges": "0/-1", "above_valence_band_eV": 1.11, "below_conduction_band_eV": 1.16}, {"charges": "-1/-2", "above_valence_band_eV": 2.04, "below_conduction_band_eV": 0.23}]}, "ground_state": {"method": "r²SCAN", "program": "our DFT code", "energy_above_hull_meV_per_atom": 2, "magnetic_order": "none"}, "notes_on_the_results": {"notes": ["Charges from +3 to −3 were calculated, in a supercell of 64 atoms whose images lie 10.9 Å apart. There, at one mean-value k-point, away from Γ, VASP relaxed 35 defect structures with PBEsol, and then, with r²SCAN, the best at each charge that the defect held. A relaxation stops, often at its first step in the second functional, once it is predicted to gain under 4 meV more in the first or 8 meV in the second, and that gain is counted. One that runs out of steps may have up to 50 meV left. The size correction (after Kumagai and Oba) uses a static permittivity of 11.2. Of two sites it is on the one that is lowest at a charge of +3, by 0.09 eV in PBEsol. Its other charges were started only there, and on another site its levels may differ.", "VASP then ran HSE06 on four of the defect's structures and on the perfect cell, with the atoms held. Those are the states that were stable in r²SCAN or might become so, and the hybrid hasn't tested any other charge. The valence-band top is the perfect cell's highest level, moved by r²SCAN's step from its k-point to the true top, and the gap of 2.3 eV is HSE06's by our DFT code.", "As the Fermi level rises through the gap, the defect's charge goes from +1 to 0, then −1, then −2. (+1/0) lies 0.24 eV above the valence-band top and 2.03 eV below the conduction-band bottom. (0/−1) lies 1.11 eV above the valence-band top and 1.16 eV below the conduction-band bottom. (−1/−2) lies 2.04 eV above the valence-band top and 0.23 eV below the conduction-band bottom.", "Counting from the valence-band top, the study from r²SCAN's energies, in the same gap, has (+1/0) at 0.50 eV; (0/−1) at 1.33 eV; (−1/−2) at 1.97 eV.", "At a charge of +1, with two unpaired electrons and 80% of the atoms' spin on one Cr, it has 4 P at 2.32 Å, where Ga had 4 P at 2.36 Å. At a charge of 0, with three unpaired electrons and 86% of the atoms' spin on one Cr, it has 4 P at 2.34 to 2.38 Å, where Ga had 4 P at 2.36 Å. At a charge of −1, with four unpaired electrons and 90% of the atoms' spin on one Cr, it has 4 P at 2.36 to 2.39 Å, where Ga had 4 P at 2.36 Å. At a charge of −2, with five unpaired electrons and 88% of the atoms' spin on one Cr, it has 4 P at 2.38 Å, where Ga had 4 P at 2.36 Å.", "Where Cr has a partly filled d or f shell, its levels are less sure, since its structures and spins are r²SCAN's, and a hybrid too can misplace such a shell. That near the conduction-band bottom, and at so high a charge, (−1/−2) may not lie in the gap at all, given the error of the correction for the cell's size."]}, "run_times": {"this_property": ["Our DFT code, r²SCAN single point (16 atoms, 3×3×3 k-mesh): 6 s on 4 vCPUs (AMD EPYC).", "Our DFT code, HSE06 single point with band energies (16 atoms, 3×3×3 k-mesh, bands at 2 k-points): 29 s on 16 vCPUs (AMD EPYC).", "Our DFT code, r²SCAN single point with band energies (16 atoms, 4×4×4 k-mesh, bands at 4 k-points): 12 s on 4 vCPUs (AMD EPYC).", "Our DFT code, r²SCAN DFPT Γ-point phonons, permittivity and Born charges with their ground state (16 atoms, 4×4×4 k-mesh, 4×4×4 k-mesh for the density and further k-points of its own for the field's response): 49 s on 16 vCPUs (AMD EPYC).", "pydefect, finite-size charge corrections, 40 runs: 2 to 3 s each on 4 vCPUs, summing to 83 s.", "Its runs, timed or not, include those on the perfect crystal, and the semilocal search for the defect's structures."]}}